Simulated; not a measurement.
{"formula": "BaCa2LaPd", "space_group": "P4/mmm", "property": "orbital make-up of the electronic states", "method": {"name": "r²SCAN, with Löwdin's projections of the states", "program": "our DFT code", "known_error": "In our tests on 61 crystals, our DFT code and VASP agreed within 0.05 eV on a centre and 1 point on a share nine times in ten, but another choice of orbitals often changes a share by 10 to 60% of itself, and typically moves a centre by 0.1 eV, or by 0.3 for an early metal's d and 0.7 for a metal's p."}, "notes": ["Our DFT code projects the states on free atoms' orbitals, made orthogonal by Löwdin's method, and our own script averages over energy, so counts and shares are approximate.", "A shell's centre is the mean energy of the middle 80% of its filled states, over all its element's atoms, and its marks are the means around their 10% and 90% points. Its count includes its share of the bonds, so a formally empty shell has one too.", "Energies are from the Fermi level, and states are counted down to −12 eV, or −17 for Ba 5p and La 5d. A shell may have gaps between its marks, so its centre is a mean and needn't be a level. Weight in a distant band can pull a mark far out, and the centre too.", "Densities of states are of both spins, and are converged to about 5%, except beside narrow peaks and in dips. Those at the Fermi level are averaged over about 0.1 eV, so beside a steep edge they take in its tail.", "The rest of the states lies in shells that aren't named, such as most elements' outer s, or in no orbital, as between the atoms. Most metals' empty p shells aren't projected on, so their neighbours' counts and shares take in part of that weight.", "The empty d shells of Ba and Ca are projected on for the shares, and not for the counts.", "The d shells of Ba, Ca and La are wide enough to take in part of the neighbours' states, so their weight in the filled states and at the Fermi level can be too high.", "The f shell of La is empty in the free atom, so its count is mixed in from other states, and its weight in the filled states and at the Fermi level depends much on the projection.", "These states are calculated without spin–orbit coupling, which would split Ba 5p."], "values": {"filled_shells": {"Ba 5p": {"electrons_per_atom": 6.0, "centre_eV": -14.54, "lower_mark_eV": -14.6, "upper_mark_eV": -14.5}, "La 5d": {"electrons_per_atom": 2.6, "centre_eV": -1.22, "lower_mark_eV": -3.8, "upper_mark_eV": -0.2}, "La 4f": {"electrons_per_atom": 0.1, "centre_eV": -2.11, "lower_mark_eV": -3.7, "upper_mark_eV": -0.1}, "Pd 4d": {"electrons_per_atom": 9.4, "centre_eV": -3.51, "lower_mark_eV": -3.9, "upper_mark_eV": -3.2}}, "states_at_the_fermi_level_per_eV_per_atom": 0.68, "mean_states_per_eV_per_atom_in_ranges_from_the_fermi_level": {"−1.5 to 0 eV": 0.78, "−0.3 to 0 eV": 0.84, "0 to 0.3 eV": 0.66, "0 to 1.5 eV": 1.36}, "shares_at_the_fermi_level_percent": {"Ba 5d": 31, "La 5d": 24, "Ca 3d": 21, "La 4f": 3, "Pd 4d": 2, "the rest": 20}, "states_at_the_fermi_level_per_eV_per_atom_of_its_element": {"Ba 5d": 1.05, "Ca 3d": 0.35, "La 5d": 0.83, "La 4f": 0.088, "Pd 4d": 0.064}}, "structure": {"cell": {"a": 5.934, "c": 5.621}, "sites": [["Ba", "1a", 0, 0, 0], ["Ca", "2e", 0, 0.5, 0.5], ["La", "1c", 0.5, 0.5, 0], ["Pd", "1d", 0.5, 0.5, 0.5]], "relaxed_in": "r²SCAN", "starting_structure": "a calculated one from the Alexandria database"}, "ground_state": {"method": "r²SCAN", "program": "our DFT code", "energy_above_hull_meV_per_atom": 38, "magnetic_order": "none"}, "notes_on_the_results": {"notes": ["Within 1.5 eV of the Fermi level the density of states, per eV and atom and averaged over about 0.1 eV, is highest (2.08) at the upper end of that range. Within 1.5 eV of the Fermi level it is lowest (0.38) at −1.20 eV."]}, "run_times": {"this_property": ["Our DFT code, r²SCAN single point with density of states, 2 runs (5 atoms, 252 k-points, 1,452-point k-mesh for the density of states): 32 to 48 s each on 4 vCPUs (AMD EPYC).", "Of these, the runs added for the analysis of the shells (methods run: r²SCAN) used 2.1 vCPU-minutes.", "Of these, the runs added for the analysis of the Fermi level (methods run: r²SCAN) used 3.2 vCPU-minutes.", "A calculation may also rest on runs that weren't added for it."]}}